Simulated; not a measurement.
{"formula": "Tl3V5O14", "space_group": "P31m", "property": "Pockels effect", "method": {"name": "r²SCAN perturbation theory for χ⁽²⁾, the Raman tensors, the Born charges and the vibrations at Γ, in a clamped cell at 0 K and at low optical frequency", "program": "The DFT code, with our own scripts for combining those by Veithen, Gonze and Ghosez's formula", "known_error": "In our tests on ten bulk crystals with gaps over 1.5 eV in r²SCAN, a main entry was typically 16% from the measured one and 0.6 to 1.3 times it, but three or four times off against films of AlN and GaN, and other entries were rougher."}, "notes": ["r is in Voigt's notation, with x along a and z along c. Symmetry gives the entries that aren't listed, and all change sign in the inverted crystal.", "Each largest value is over all polarisations of the light and directions of the field. The field's sense, which isn't given, is the one that makes r positive, and its parts' signs follow that.", "A field E changes the refractive index n by −n³rE/2.", "The tests that give the known error had no compound of Tl.", "The values leave out spin–orbit coupling.", "The remaining notes are on the crystal's structure and ground state.", "In our tests on thirteen oxides of pentavalent V, the gap in r²SCAN was from 13% narrower than the measured one to 30% wider, and more often wider."], "structure": {"cell": {"a": 8.685, "c": 5.183}, "sites": [["Tl", "3c", 0.3889, 0, 0], ["V", "2b", "1/3", "2/3", 0.4713], ["V", "3c", 0.7719, 0, 0.4792], ["O", "2b", "1/3", "2/3", 0.7857], ["O", "3c", 0.1676, 0, 0.409], ["O", "3c", 0.7539, 0, 0.7856], ["O", "6d", 0.1688, 0.7072, 0.3558]], "relaxed_in": "r²SCAN", "starting_structure": "a measured one from the Crystallography Open Database"}, "values": {"largest_r_pm_per_V": 11.6, "largest_n3r_pm_per_V": 121, "largest_n3r_over_the_permittivity_along_the_field_pm_per_V": 5.88, "of_the_largest_r": {"light_polarised": "at θ = 47° from z and φ = 0° from x", "field": "at θ = 88° from z and φ = 0° from x", "electrons_part_pm_per_V": 3.14, "ions_part_pm_per_V": 8.48, "clamped_permittivity_along_the_field": 30.3, "vibrations_that_give_most": [{"frequency_cm-1": 300, "part_pm_per_V": 1.91, "kinetic_energy": "64% on O and 36% on V"}, {"frequency_cm-1": 111, "part_pm_per_V": 1.71, "kinetic_energy": "84% on O and 16% on V"}, {"frequency_cm-1": 649, "part_pm_per_V": 1.16, "kinetic_energy": "76% on O and 24% on V"}]}, "of_the_largest_n3r_over_the_permittivity": {"light_polarised": "at θ = 74° from z and φ = 0° from x", "field": "at θ = 17° from z and φ = 0° from x", "refractive_index": 2.303, "r_pm_per_V": 5.38, "electrons_part_pm_per_V": 2.58, "ions_part_pm_per_V": 2.81, "clamped_permittivity_along_the_field": 11.2, "vibrations_that_give_most": [{"frequency_cm-1": 67, "part_pm_per_V": 0.75, "kinetic_energy": "43% on O, 31% on Tl and 26% on V"}, {"frequency_cm-1": 111, "part_pm_per_V": 0.55, "kinetic_energy": "84% on O and 16% on V"}]}, "r_pm_per_V": {"r51": 10.9, "r13": 4.03, "r33": -3.82, "r11": 1.46}, "electrons_parts_pm_per_V": {"r51": 3.25, "r13": 2.37, "r33": 0.82, "r11": -0.29}, "ions_parts_pm_per_V": {"r51": 7.6, "r13": 1.66, "r33": -4.64, "r11": 1.76}, "refractive_indices_for_light_polarised": {"across c": 2.335, "along c": 1.994}}, "ground_state": {"method": "r²SCAN", "program": "dft", "energy_above_hull_meV_per_atom": 0, "magnetic_order": "none"}, "notes_on_the_results": {"notes": ["The electrons' response keeps r²SCAN's own gap, which is about 2.1 eV on its k-mesh, though a mesh can miss the band edges. The cell is clamped, as above its acoustic resonances, so the part that a piezoelectric strain adds is left out.", "The product n³r is largest for about the same light and field as r."]}, "run_times": {"this_property": ["r²SCAN DFPT Raman tensors and χ⁽²⁾ with their ground state (22 atoms, 45 k-points, further k-points of its own for the field's response): 46 s on 16 vCPUs (AMD EPYC).", "r²SCAN DFPT Γ-point phonons, permittivity and Born charges with their ground state (22 atoms, 54 k-points, further k-points of its own for the field's response): 93 s on 16 vCPUs (AMD EPYC).", "r²SCAN DFPT Γ-point phonons with their ground state (22 atoms, 225 k-points): 1.7 min on 16 vCPUs (AMD EPYC).", "Together these used 65 vCPU-minutes."]}}